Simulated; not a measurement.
{"material": "amorphous SiO₂/largely crystalline HfO₂ with an oxide layer of 75% Tc and 25% Zr", "family": "dipole layers between amorphous silica and largely crystalline hafnia", "design": {"dopant": "Tc", "codopant": "Zr", "share": 25}, "added_cations_1e14_per_cm2": {"Tc": 5.44, "Zr": 1.81}, "method": "Learned potentials made this structure. NEP89 quenched the two films, and PET-MAD relaxed them, and then, with every mass set to 25 u, melted the middle of the stack at 5000 K, held it at 3200 K for 4.5 ps, cooled it to 1400 K in 9 ps and then to 100 K, and relaxed it. r²SCAN at 500 eV (PAW, Γ point, dipole correction) then relaxed it for up to 12 steps, towards 0.12 eV/Å. Atoms tagged 0 stayed where the potentials put them, and those tagged 2 moved as one body. The undoped stacks' and crystalline oxides' values were calculated beforehand in the DFT code, with the same PAW files. A threshold shift is the vacuum step of a blank, which is the same stack with a layer of HfO₂, less this stack's. In trials with Tc alone, no chain of bonds joined the silica to the hafnia in 8 of 11 cells. The shift of such a cell is that of two separate faces with the oxide between them, and not of a bonded gate stack.", "check_against_measurements": "This method missed its check: for six elements, differences between mean shifts were 0.32 V off, where 0.25 was allowed and predicting no change gives 0.44. That supports a large change's direction, and not its size. The other quantities are unchecked. No measured shift was compared for Tc. No measured shift was compared for Zr.", "limits": "There is no silicon channel, gate metal or fixed charge, and the layer was put at the interface by hand. The potentials have no explicit long-range electrostatics. PET-MAD's energies favour large dipoles more than r²SCAN's do, so it probably exaggerates differences between layers. The slab's free faces can set its gap. The melt's height is fixed by an assumed volume for each oxide, which the added thickness mostly repeats.", "note": "This is one small glass. Its step scatters from glass to glass by 0.6 to 1.2 V, depending on the layer, so only the mean of many is a prediction. A state's shares are as the DFT code divides it among the atoms, and another division would give other shares.", "zero_of_the_shifts": "The blank only adds HfO₂ to HfO₂, which should shift nothing, yet its vacuum step lies 0.26 ± 0.05 V from that of the stack with no layer, for an unknown cause. So the zero of these shifts is unsure by about that much, and those from the blank were mostly more negative than the measured ones. This layer's mean shift is negative from the blank and positive from the stack with no layer, so the calculation doesn't show which way it moves a threshold.", "left_out_of_the_mean_because": "the gap was under 0.2 eV", "r2SCAN": {"vacuum_step_hafnia_less_silica_eV": -1.898, "slab_gap_eV": 0.01, "highest_filled_state_shares": {"Si": 0.0, "O": 0.45, "Hf": 0.04, "Tc": 0.51, "Zr": 0.0}, "lowest_empty_state_shares": {"Si": 0.02, "O": 0.47, "Hf": 0.02, "Tc": 0.5, "Zr": 0.0}, "threshold_shift_V": 0.12, "largest_force_left_eV_per_angstrom": 0.188, "dopants": {"Tc": {"effective_coordination_number": 3.84, "oxygen_bond_angstrom": 1.744, "share_of_its_oxygens_on_Si": 0.08, "share_of_its_oxygens_on_Hf": 0.4}, "Zr": {"effective_coordination_number": 5.29, "oxygen_bond_angstrom": 2.072, "share_of_its_oxygens_on_Si": 0.09, "share_of_its_oxygens_on_Hf": 0.82}}, "Si_O_Si_bridges": 45, "oxygens_on_one_Si": 6, "O_O_bonds": 1}, "structure_from_the_learned_potentials": {"cell_angstrom": [10.5, 10.5, 32.0], "elements": "Si O O Si O O O O O O O O O O Si O O O O Si O Si O Si O O O Si O O Si O Si Si O O O O O Si O O Si Si Si Si Si O O O O O O Si Si O O O Si Si Si Si O O O O O O Si Si O O O O O Hf O O Hf Hf O O O Hf Hf O Hf O Hf O O Hf O O O O O O O O O O Hf Hf O Hf O Hf Hf Hf O O Hf O O O O O O O O Hf O O O O O O Hf O O Hf O Hf Hf O Hf O Hf Hf Hf O O O O O O O Tc O Tc O O Tc O Zr O O O O O O O O O O O O Tc O O Zr Tc O O Tc O", "tags": "011000001100101101111111010100100110011011101011111001101100001100000110122221121212221222111222221221211121111121112211121121211222111122212122111111111111111111111111111111111", "positions_angstrom": [[5.218, 5.362, 8.211], [0.912, 6.072, 11.609], [10.498, 3.74, 9.684], [4.324, 3.213, 6.322], [1.137, 1.319, 6.138], [6.629, 0.207, 6.34], [0.399, 10.289, 8.292], [4.559, 6.758, 7.652], [2.437, 3.215, 10.476], [2.791, 1.813, 12.608], [2.836, 3.386, 5.68], [2.194, 7.564, 6.868], [1.048, 8.096, 9.957], [7.838, 1.337, 8.457], [1.563, 3.883, 9.3], [9.1, 5.82, 10.417], [4.456, 1.588, 6.45], [9.153, 9.151, 10.087], [4.895, 9.555, 10.945], [9.793, 1.222, 11.824], [5.386, 5.634, 9.786], [4.155, 10.077, 9.625], [3.078, 0.665, 10.14], [10.119, 3.638, 13.801], [0.028, 6.51, 5.719], [9.622, 10.217, 12.43], [10.154, 7.907, 7.873], [9.816, 6.078, 11.869], [5.563, 3.87, 5.446], [4.366, 4.037, 7.744], [2.284, 1.708, 11.07], [4.326, 9.26, 6.499], [7.028, 4.199, 6.148], [9.233, 4.668, 9.274], [9.538, 4.944, 13.008], [3.38, 8.829, 8.864], [7.637, 2.713, 6.356], [9.31, 7.554, 12.307], [3.812, 3.717, 14.148], [1.472, 2.885, 6.416], [3.28, 6.802, 10.913], [5.562, 7.282, 12.003], [5.761, 8.902, 12.139], [0.607, 7.782, 6.549], [1.763, 6.681, 10.372], [0.201, 0.11, 6.67], [8.868, 8.985, 11.692], [6.127, 2.428, 12.171], [5.845, 2.279, 18.644], [9.528, 3.393, 15.294], [7.306, 9.201, 11.842], [1.792, 2.91, 8.008], [9.182, 0.542, 6.359], [4.735, 6.145, 11.195], [7.533, 2.203, 9.788], [9.522, 5.233, 7.769], [9.748, 2.254, 13.052], [0.725, 1.262, 11.07], [10.381, 8.952, 9.105], [7.81, 1.194, 6.856], [5.103, 0.162, 6.892], [3.623, 8.076, 7.438], [1.841, 5.502, 9.195], [8.566, 1.581, 10.869], [5.194, 0.178, 8.5], [0.514, 9.245, 5.835], [6.644, 5.122, 7.443], [0.252, 3.848, 5.943], [9.777, 5.136, 6.182], [2.539, 2.743, 13.926], [5.63, 2.037, 14.497], [8.309, 4.967, 5.46], [4.856, 4.108, 20.761], [5.345, 8.358, 24.73], [5.346, 5.639, 24.545], [1.849, 6.894, 26.127], [1.848, 5.64, 24.545], [10.294, 1.724, 22.769], [9.09, 6.46, 22.586], [5.343, 1.638, 26.118], [7.087, 9.65, 22.891], [3.594, 0.345, 26.483], [4.545, 0.227, 16.44], [7.094, 9.476, 25.016], [0.096, 4.231, 25.033], [1.843, 3.113, 24.736], [6.949, 8.156, 20.954], [7.092, 2.786, 26.553], [8.842, 1.638, 26.121], [8.845, 3.117, 24.74], [8.275, 3.263, 20.07], [1.49, 0.832, 22.384], [5.278, 1.327, 20.975], [7.094, 8.04, 26.549], [1.839, 0.39, 24.532], [8.849, 5.644, 24.551], [8.842, 0.391, 24.532], [1.847, 8.36, 24.729], [7.9, 1.535, 21.808], [0.093, 2.785, 26.554], [5.344, 0.387, 24.531], [7.011, 6.731, 22.445], [3.595, 4.228, 25.025], [4.281, 2.515, 19.7], [7.14, 7.67, 18.938], [5.524, 5.203, 22.36], [3.597, 8.042, 26.548], [8.981, 10.331, 22.134], [1.807, 4.209, 21.975], [5.981, 0.262, 15.112], [5.317, 6.45, 20.612], [6.834, 8.514, 16.168], [5.346, 6.892, 26.128], [8.961, 8.23, 21.734], [8.098, 5.248, 18.238], [3.606, 4.525, 22.937], [7.092, 0.344, 26.488], [3.598, 5.597, 26.5], [5.224, 9.022, 21.09], [3.288, 9.971, 22.806], [2.401, 1.748, 15.186], [3.596, 9.477, 25.012], [7.176, 4.126, 22.866], [3.385, 7.329, 22.744], [7.096, 5.597, 26.506], [0.584, 1.129, 17.138], [8.846, 8.363, 24.738], [8.965, 5.291, 21.047], [8.964, 3.239, 21.998], [5.346, 3.112, 24.734], [0.103, 5.598, 26.508], [1.842, 1.638, 26.12], [2.615, 1.663, 18.691], [5.244, 10.463, 22.35], [2.66, 0.678, 16.762], [1.029, 7.7, 14.406], [0.097, 9.478, 25.014], [0.09, 0.344, 26.489], [8.848, 6.895, 26.134], [0.506, 1.783, 19.145], [7.095, 4.231, 25.03], [3.773, 7.109, 18.591], [3.593, 2.786, 26.549], [0.1, 8.041, 26.547], [2.063, 9.291, 16.555], [6.724, 4.459, 13.956], [0.411, 0.464, 20.639], [10.146, 3.525, 18.052], [1.945, 8.137, 22.349], [9.162, 9.063, 17.561], [7.496, 8.891, 17.69], [7.946, 3.736, 9.412], [5.982, 2.199, 10.207], [2.001, 7.64, 15.778], [0.002, 4.421, 22.94], [9.297, 1.816, 16.495], [6.71, 10.341, 18.177], [0.702, 6.874, 22.427], [1.244, 3.711, 13.818], [2.543, 2.367, 21.608], [3.934, 4.432, 18.47], [2.488, 5.558, 20.551], [2.035, 8.586, 20.745], [5.483, 9.568, 13.591], [1.352, 6.506, 16.852], [10.477, 6.001, 19.175], [0.43, 9.512, 22.889], [4.771, 4.806, 12.096], [3.959, 5.774, 19.57], [8.996, 1.359, 18.529], [3.55, 7.154, 15.332], [7.324, 1.424, 19.705], [9.393, 4.724, 19.148], [0.369, 3.423, 20.511], [7.88, 9.992, 20.412], [5.498, 3.552, 13.302], [7.892, 0.694, 15.754]]}, "structure_after_r2SCAN": {"cell_angstrom": [10.5, 10.5, 32.0], "elements": "Si O O Si O O O O O O O O O O Si O O O O Si O Si O Si O O O Si O O Si O Si Si O O O O O Si O O Si Si Si Si Si O O O O O O Si Si O O O Si Si Si Si O O O O O O Si Si O O O O O Hf O O Hf Hf O O O Hf Hf O Hf O Hf O O Hf O O O O O O O O O O Hf Hf O Hf O Hf Hf Hf O O Hf O O O O O O O O Hf O O O O O O Hf O O Hf O Hf Hf O Hf O Hf Hf Hf O O O O O O O Tc O Tc O O Tc O Zr O O O O O O O O O O O O Tc O O Zr Tc O O Tc O", "tags": "011000001100101101111111010100100110011011101011111001101100001100000110122221121212221222111222221221211121111121112211121121211222111122212122111111111111111111111111111111111", "positions_angstrom": [[5.218, 5.362, 8.211], [0.916, 6.03, 11.562], [10.506, 3.748, 9.697], [4.324, 3.213, 6.322], [1.137, 1.319, 6.138], [6.629, 0.207, 6.34], [0.399, 10.289, 8.292], [4.559, 6.758, 7.652], [2.462, 3.206, 10.442], [2.855, 1.919, 12.606], [2.836, 3.386, 5.68], [2.194, 7.564, 6.868], [1.058, 8.092, 9.952], [7.838, 1.337, 8.457], [1.568, 3.885, 9.291], [9.098, 5.858, 10.368], [4.456, 1.588, 6.45], [9.153, 9.141, 10.097], [5.01, 9.425, 10.852], [9.892, 1.174, 11.839], [5.423, 5.604, 9.772], [4.193, 10.035, 9.625], [3.198, 0.651, 10.232], [10.11, 3.655, 13.743], [0.028, 6.51, 5.719], [9.667, 10.177, 12.425], [10.154, 7.907, 7.873], [9.825, 6.066, 11.821], [5.563, 3.87, 5.446], [4.366, 4.037, 7.744], [2.349, 1.718, 11.077], [4.326, 9.26, 6.499], [7.028, 4.199, 6.148], [9.253, 4.684, 9.266], [9.485, 4.895, 12.891], [3.38, 8.829, 8.864], [7.637, 2.713, 6.356], [9.351, 7.531, 12.304], [3.824, 3.74, 14.17], [1.472, 2.885, 6.416], [3.294, 6.758, 10.901], [5.601, 7.147, 11.99], [5.774, 8.766, 12.106], [0.607, 7.782, 6.549], [1.775, 6.67, 10.349], [0.201, 0.11, 6.67], [8.886, 8.954, 11.706], [6.277, 2.327, 11.887], [5.508, 2.183, 18.389], [9.439, 3.447, 15.19], [7.328, 9.131, 11.932], [1.792, 2.91, 8.008], [9.182, 0.542, 6.359], [4.731, 6.055, 11.171], [7.682, 2.197, 9.801], [9.522, 5.233, 7.769], [9.846, 2.203, 13.061], [0.816, 1.205, 11.082], [10.381, 8.952, 9.105], [7.81, 1.194, 6.856], [5.103, 0.162, 6.892], [3.623, 8.076, 7.438], [1.85, 5.5, 9.162], [8.692, 1.553, 10.848], [5.194, 0.178, 8.5], [0.514, 9.245, 5.835], [6.644, 5.122, 7.443], [0.252, 3.848, 5.943], [9.777, 5.136, 6.182], [2.498, 2.831, 13.924], [5.484, 1.809, 14.147], [8.309, 4.967, 5.46], [4.551, 4.052, 20.506], [5.004, 8.287, 24.461], [5.005, 5.568, 24.277], [1.507, 6.822, 25.859], [1.506, 5.569, 24.277], [10.084, 1.794, 22.596], [8.817, 6.384, 22.315], [5.002, 1.567, 25.85], [6.746, 9.555, 22.6], [3.252, 0.274, 26.215], [4.27, 0.153, 16.235], [6.753, 9.405, 24.747], [-0.246, 4.16, 24.764], [1.501, 3.042, 24.468], [6.556, 8.045, 20.717], [6.75, 2.714, 26.284], [8.501, 1.567, 25.853], [8.504, 3.045, 24.472], [7.916, 3.208, 19.78], [1.15, 0.778, 22.157], [5.025, 1.304, 20.754], [6.753, 7.969, 26.281], [1.497, 0.319, 24.264], [8.508, 5.573, 24.283], [8.5, 0.32, 24.264], [1.506, 8.289, 24.46], [7.696, 1.425, 21.499], [-0.248, 2.714, 26.286], [5.002, 0.316, 24.263], [6.694, 6.661, 22.239], [3.254, 4.157, 24.757], [3.963, 2.444, 19.48], [6.775, 7.591, 18.66], [5.202, 5.158, 22.106], [3.255, 7.971, 26.28], [8.685, 10.167, 21.758], [1.461, 4.154, 21.741], [5.799, 0.071, 15.029], [5.043, 6.376, 20.373], [6.65, 8.473, 15.92], [5.005, 6.821, 25.86], [8.615, 8.118, 21.394], [7.811, 5.193, 17.924], [3.263, 4.412, 22.678], [6.75, 0.272, 26.22], [3.257, 5.526, 26.232], [4.876, 8.997, 20.784], [2.984, 9.908, 22.561], [2.225, 1.826, 15.135], [3.255, 9.405, 24.743], [6.832, 4.035, 22.591], [3.07, 7.204, 22.49], [6.755, 5.526, 26.237], [0.318, 1.031, 16.938], [8.505, 8.292, 24.469], [8.583, 5.234, 20.759], [8.651, 3.172, 21.719], [5.004, 3.041, 24.465], [-0.238, 5.526, 26.24], [1.5, 1.567, 25.852], [2.31, 1.54, 18.515], [4.924, 10.395, 22.08], [2.395, 0.603, 16.618], [1.272, 7.589, 14.095], [-0.244, 9.407, 24.745], [-0.251, 0.272, 26.22], [8.507, 6.824, 25.865], [0.188, 1.716, 18.95], [6.754, 4.159, 24.762], [3.484, 7.03, 18.422], [3.252, 2.715, 26.281], [-0.241, 7.97, 26.279], [1.811, 9.203, 16.371], [6.612, 4.283, 13.917], [-0.053, 0.412, 20.447], [9.855, 3.427, 17.838], [1.654, 8.08, 22.096], [8.903, 8.97, 17.437], [7.239, 8.827, 17.49], [7.967, 3.733, 9.417], [6.123, 2.246, 10.452], [2.033, 7.572, 15.598], [-0.376, 4.417, 22.679], [9.089, 1.795, 16.285], [6.441, 10.312, 17.844], [0.377, 6.787, 22.125], [1.23, 3.821, 13.751], [2.198, 2.289, 21.289], [3.603, 4.298, 18.216], [2.165, 5.42, 20.298], [1.646, 8.581, 20.5], [5.331, 9.402, 13.513], [1.351, 6.357, 16.553], [10.167, 5.909, 18.926], [0.062, 9.458, 22.627], [4.72, 4.643, 11.973], [3.656, 5.635, 19.327], [8.712, 1.281, 18.292], [3.678, 7.275, 15.379], [7.006, 1.345, 19.425], [9.054, 4.655, 18.897], [-0.012, 3.356, 20.299], [7.517, 9.872, 20.088], [5.42, 3.398, 13.214], [7.676, 0.692, 15.533]]}, "run_times": ["melt and quench of 2 cells with the learned potential PET-MAD, 64 runs (177 atoms): 2,389 to 5,946 s each on 4 vCPUs (AMD EPYC, Intel Xeon).", "r²SCAN relaxation, 128 runs (177 atoms): 175 to 1,146 s each on 16 vCPUs (AMD EPYC, Intel Xeon).", "HSE06 single point, 2 runs (177 atoms): 829 to 1,433 s each on 16 vCPUs (AMD EPYC, Intel Xeon)."]}